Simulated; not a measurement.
{"formula": "Fr2PaBr6", "space_group": "Fm-3m", "property": "electric field gradients and quadrupole couplings", "method": {"name": "r²SCAN+rVV10", "program": "dft", "known_error": "In our tests on 74 crystals, none a known magnet or with a U, 83 quadrupole couplings lay typically 10% from the measured ones, but small ones can be far off, and in four salts with nearly degenerate d orbitals Fe's Mössbauer splittings were mostly 1.6 to 3 times too large."}, "notes": ["The gradients are for atoms at rest. Vzz is the tensor's principal value of largest size. A coupling is the size of eQVzz/h, for the isotope's tabulated quadrupole moment Q (Stone, IAEA, INDC(NDS)-0833, 2021).", "Spin–orbit coupling is left out, which can move the gradients at and beside Pa. In our tests it moved some heavy elements' by next to nothing, and Bi's in Bi₂Se₃ by over half.", "The gradients are those of the magnetic state, whose order, uneven filling of the orbitals or slight distortion can give a site a gradient or an asymmetry that the structure's symmetry forbids. Where it makes a site's atoms differ, the largest is given. An NQR line leaves out the hyperfine field of that order, which would split it.", "The remaining notes are on the crystal's structure and ground state.", "Nearly all the compounds of Fr from which the hull is built are copies of like elements' compounds, so a missing competing phase is likelier than usual.", "Few compounds of Pa have been made, so a missing competing phase is likelier than usual.", "A partly filled 5f shell has several states in r²SCAN, and a calculation can end in one that is up to 0.1 eV per atom above the lowest, with another gap and another ranking of the magnetic orders.", "r²SCAN puts the filled 5f levels of protactinium too high and the empty ones too low, so the real gap may be much wider than r²SCAN's, as it was by 1.5 to 2 eV in our tests of three dioxides.", "With spin–orbit coupling a gap in r²SCAN+rVV10 is usually too narrow, so it needn't be nearer the real one than the gap without.", "r²SCAN+rVV10 can choose the wrong magnetic order, or give one to a crystal that really has none."], "caution": "The crystal's structure or ground state is in some doubt; see the notes after the results.", "values": {"sites": {"Fr": {"Vzz_1e21_V_per_m2": 0.0}, "Pa": {"Vzz_1e21_V_per_m2": 0.0}, "Br": {"Vzz_1e21_V_per_m2": 3.67, "asymmetry": 0.0, "Vzz_axis": "along ⟨100⟩ (towards a neighbouring Pa)", "isotope": "79Br", "quadrupole_coupling_size_MHz": 27.4, "highest_NQR_line_MHz": 13.7}}}, "structure": {"cell": {"a": 11.131}, "sites": [["Fr", "8c", 0.25, 0.25, 0.25], ["Pa", "4a", 0, 0, 0], ["Br", "24e", 0.2513, 0, 0]], "relaxed_in": "r²SCAN+rVV10", "starting_structure": "a guess, made by putting other elements into another crystal's structure, with its cell estimated from like compounds, by learned potentials and a fit to DFT's volumes"}, "ground_state": {"method": "r²SCAN+rVV10", "program": "dft", "energy_above_hull_meV_per_atom": 0, "magnetic_order": "ferromagnetic", "kind_of_order_is_decided_in_this_method": false}, "notes_on_the_results": {"notes": ["Among the atoms of Br, Vzz lies along 3 different directions.", "By Löwdin's projections, Br's p orbital along the axis of Vzz holds 1.74 electrons, and the two across it 1.84 each on average. These counts move charge from anions to cations, so they compare only between sites with like neighbours, and to about 0.03 electron. In our tests an imbalance of under 0.2 electron followed the gradient poorly.", "The remaining notes are on the crystal's structure and ground state.", "The ground state's moments on protactinium are the spins alone, without the orbital moments that spin–orbit coupling brings. The real moments on protactinium, and their order, may be quite different, or they may vanish.", "The magnetic order is undecided, since the lowest states are too close to rank with confidence. The spins lie 7.9 Å or more apart and hardly couple, so they would be paramagnetic at all but the lowest temperatures.", "The gap depends on the order: in r²SCAN+rVV10 and on the same k-points, another state, with opposed spins and no net moment, has a gap that is 0.05 eV wider."]}, "run_times": {"this_property": ["r²SCAN+rVV10 single point with electric field gradients (9 atoms, 128 k-points, spin-polarised): 63 s on 4 vCPUs (Intel Xeon).", "r²SCAN+rVV10 single point (9 atoms, 128 k-points, spin-polarised): 65 s on 4 vCPUs (Intel Xeon).", "Together these used 8.5 vCPU-minutes."]}}